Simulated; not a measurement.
{"property": "core-level binding energies and their shifts (XPS)", "surface": "bare Rh(111)", "species": "What this step leaves on the surface.", "step": "Ligand's decomposition on a metal, on bare Rh(111): first Me is adsorbed alone; and in this step it breaks at its C–H bond", "equation": "Me* → CH₂* + H*", "notation": "A star marks what is bound to the surface.", "molecules": ["CH₄, methane"], "structure_from": "r²SCAN+rVV10 in our DFT code relaxed it, after a search with a learned potential. In that functional the step's energy is -0.15 eV, where a negative one is downhill. That doesn't show that the step occurs, and the product may have lower forms.", "series": ["Core levels after a step on several surfaces: first Me is adsorbed alone; and in this step it breaks at its C–H bond, changing the surface", "Core levels after a step on bare Rh(111): first L is adsorbed alone; and in this step it breaks at its C–H bond, changing the ligand L"], "slab": "The slab was cut from the bulk crystal, with 4 atomic layers. The lowest 2 are held at the bulk's places. Here its cell has 64 Rh, C and 3 H in all, on 0.99 nm², which makes 1.01 of the added species per nm².", "definition": "A binding energy is the energy that takes one electron out of that atom's core shell, with the other electrons relaxed and the nuclei held, as in the main line of an X-ray photoelectron spectrum (XPS). It counts from the Fermi level. For a shift from a gas, the clean face's work function is added. A shift is this line less the other, so that a positive one is a higher binding energy. Its initial-state part is the change in the depth of the shell's Kohn–Sham level without a hole, and its final-state part is the rest, which is negative where the hole is better screened. Satellites, multiplets and vibrations are left out.", "method": "Plane-wave PAW DFT in VASP 6.6.1, in r²SCAN, RPBE and PBEsol, all on that one structure, with a cutoff of 450 eV, real-space projectors, Gaussian smearing of 0.15 eV, a Γ-centred 3×3 mesh, and the Coulomb kernel cut off across the vacuum. The PAW files are Rh, C and H. Each energy is the difference of two self-consistent total energies, with and without the hole (ΔSCF). The hole is spherical and has no spin, and the rest of the core is frozen. The runs have no spin. The electron goes to the Fermi level. Our own classical correction, for a charge and its mirror image with the calculated dipole, takes out the repulsion of the hole's periodic images. Charges are Bader's, from critic2, and count the hole's own. They're only a rough guide to a shift, since a hole makes its atom's basin swell, and the border between two atoms of one element moves easily. So a species' gain of Bader electrons overstates what the hole draws from the slab, most of all where its atom is bonded to the surface. A bond here is a distance within about 0.4 Å of the sum of two covalent radii.", "scale": "The calculation gives only differences, so each functional is made to match one measured line of each element, which no shift depends on: C 1s at 290.84 eV in CH4 gas (as given by Wang and Chong, 2025); Rh 3d5/2 at 307.2 eV from the Fermi level in rhodium (as given by the X-Ray Data Booklet).", "known_errors": "Our lab check was on faces of metals, clean and with atoms or small molecules. r²SCAN missed 19 measured shifts of the substrate's own top atoms by 0.07 eV on average, or 20% of their mean size (RPBE by 0.06 eV and PBEsol by 0.06 eV), and by 0.1 at most, and had the right sign in 15 of the 15 of 0.2 eV or more. It missed 34 binding energies by 0.20 eV on average, or 0.05% (RPBE by 0.26 eV and PBEsol by 0.27 eV), and by 0.7 at most. In a change of those from one species or surface to another it missed by 0.29 eV, or 23% of the changes' mean size. That met our own marks. On the molecules by which we chose the PAW files, r²SCAN's shifts differed on average from those of all-electron PySCF, whose whole core relaxes, by 0.05 eV for C (1%; 10 molecules; 0.03 eV in the final-state part alone). No all-electron calculation has tested the frozen core of Rh. In tests on Al, Cu or Ru, a line moved by 0.02 eV on average and 0.07 at most with the holes twice as far apart, at the same coverage (6 holes, in PBEsol); by 0.01 eV on average and 0.02 at most with a finer k-mesh (6 holes, in PBEsol); by 0.04 eV on average and 0.14 at most with a cutoff of 600 eV and exact projectors (6 holes, in r²SCAN). At the top of a tall species the holes' distance moved one by 0.11 eV. No thicker slab of a metal was tested. No shift of a surface species from a free molecule was checked against measurements, and such a one also has the error of the face's vacuum level. The lines are for this coverage, and include the field of the species in the other cells. In three PBEsol tests outside metals, a quarter of the coverage moved a line by 0.14 to 0.37 eV, or 14 to 27% of the species' change to the vacuum level. A line also depends on its structure: bonds 0.02 Å shorter moved one molecule's Hf 4f by 0.22 eV.", "substrate": {"about": "Its own lines are of a hole in a supercell of 64 atoms of the bulk crystal, at the slab's calculated lattice. The scales' crystals have lattices of their own, so even a pure metal's line can differ a little from the one that sets its scale.", "binding_energy_eV": {"Rh 3d5/2": {"r²SCAN": 307.22, "RPBE": 307.22, "PBEsol": 307.22}}, "clean_face's_work_function_eV": {"r²SCAN": 5.14, "RPBE": 4.97, "PBEsol": 5.29}, "work_function_with_the_species_in_r²SCAN_eV": 4.91}, "lines": [{"line": "C 1s", "atom": "C1", "which_is": "C in CH2, bonded to 2 H, and to 3 Rh of the surface", "atoms_like_it_with_itself": 1, "bond_lengths_ang": {"H": [1.1, 1.2], "surface Rh": [2.01, 2.01, 2.17]}, "height_over_the_clean_face's_outermost_heavy_atom_ang": 1.5, "binding_energy_eV": {"r²SCAN": 283.62, "RPBE": 283.72, "PBEsol": 283.84}, "shifts": [{"from": "free CH4's C bonded to 4 H", "eV": {"r²SCAN": -2.08, "RPBE": -2.15, "PBEsol": -1.72}, "initial-state_part_in_r²SCAN_eV": 2.8, "final-state_part_in_r²SCAN_eV": -4.88}], "in_r²SCAN": {"bader_charge_without_and_with_the_hole_e": [-0.37, -1.0], "species'_gain_of_bader_electrons_with_the_hole": 1.05, "correction_for_the_hole's_images_already_included_eV": 0.0}}, {"line": "Rh 3d5/2", "atom": "Rh2", "which_is": "surface Rh bonded to H and 9 Rh, and to C of the species", "atoms_like_it_with_itself": 2, "bond_lengths_ang": {"H": [1.82], "Rh": "2.67 to 2.77", "species C": [2.01]}, "height_over_the_clean_face's_outermost_heavy_atom_ang": 0.1, "binding_energy_eV": {"r²SCAN": 307.14, "RPBE": 307.12, "PBEsol": 307.09}, "shifts": [{"from": "the substrate's own line", "eV": {"r²SCAN": -0.08, "RPBE": -0.1, "PBEsol": -0.13}, "initial-state_part_in_r²SCAN_eV": -0.28, "final-state_part_in_r²SCAN_eV": 0.2}], "in_r²SCAN": {"bader_charge_without_and_with_the_hole_e": [0.1, -0.03], "range_of_the_like_atoms'_initial-state_shifts_from_this_one_eV": [0.0, 0.08], "correction_for_the_hole's_images_already_included_eV": 0.0}}, {"line": "Rh 3d5/2", "atom": "Rh3", "which_is": "surface Rh bonded to H and 9 Rh", "atoms_like_it_with_itself": 2, "bond_lengths_ang": {"H": [1.85], "Rh": "2.66 to 2.71"}, "height_over_the_clean_face's_outermost_heavy_atom_ang": 0.0, "binding_energy_eV": {"r²SCAN": 306.82, "RPBE": 306.81, "PBEsol": 306.81}, "shifts": [{"from": "the substrate's own line", "eV": {"r²SCAN": -0.4, "RPBE": -0.41, "PBEsol": -0.41}, "initial-state_part_in_r²SCAN_eV": -0.45, "final-state_part_in_r²SCAN_eV": 0.05}], "in_r²SCAN": {"bader_charge_without_and_with_the_hole_e": [-0.02, -0.14], "correction_for_the_hole's_images_already_included_eV": 0.0}}, {"line": "Rh 3d5/2", "atom": "Rh4", "which_is": "surface Rh bonded to 9 Rh, and to C of the species", "atoms_like_it_with_itself": 1, "bond_lengths_ang": {"Rh": "2.66 to 2.74", "species C": [2.01]}, "height_over_the_clean_face's_outermost_heavy_atom_ang": 0.1, "binding_energy_eV": {"r²SCAN": 307.11, "RPBE": 307.09, "PBEsol": 307.06}, "shifts": [{"from": "the substrate's own line", "eV": {"r²SCAN": -0.11, "RPBE": -0.13, "PBEsol": -0.15}, "initial-state_part_in_r²SCAN_eV": -0.27, "final-state_part_in_r²SCAN_eV": 0.16}], "in_r²SCAN": {"bader_charge_without_and_with_the_hole_e": [0.06, -0.07], "correction_for_the_hole's_images_already_included_eV": 0.0}}], "agreement_of_the_functionals": {"shifts_whose_sign_they_agree_on": 3, "shifts_whose_sign_they_disagree_on": 0, "other_shifts_within_0.1_eV_of_zero_in_one_or_more": 1, "their_mean_span": "0.14 eV, or 20% of the shifts' mean size"}, "clean_face's_top_atoms'_binding_energies_in_r²SCAN_eV": ["Rh bonded to 9 Rh, 0.0 Å deep: 306.79", "Rh bonded to 12 Rh, 2.2 Å deep: 307.41"], "structure": {"about": "In Å, with z along the outward normal. The atoms with lines are numbered, and the rest of the species and the slab's nearest atoms follow.", "cell_ang": [[10.714, 0.0, 0.0], [-5.357, 9.279, 0.0], [0.0, 0.0, 19.0]], "atoms": ["C1 0.00 0.00 0.00", "Rh2 -1.26 0.84 -1.32", "Rh3 2.75 -6.10 -1.42", "Rh4 0.07 -1.48 -1.36", "H -0.38 -0.28 0.99", "H 0.98 0.60 0.33", "Rh 1.44 0.86 -1.38", "H -2.62 1.63 -0.41", "Rh -1.27 -3.78 -1.45", "Rh 1.40 -3.78 -1.45", "Rh 4.08 -3.80 -1.45", "Rh 1.40 -5.35 -3.60", "Rh 4.08 -5.35 -3.61", "Rh 2.73 -7.66 -3.60", "Rh 0.05 -6.10 -1.45", "Rh 5.43 -6.07 -1.45", "Rh 1.39 -0.71 -3.61", "Rh 1.40 -8.45 -1.42", "Rh 2.78 -1.50 -1.45", "Rh -2.65 -1.51 -1.45", "Rh -1.28 -0.70 -3.60", "Rh 0.06 -3.03 -3.62", "Rh 0.05 1.61 -3.60"]}, "run_times": ["the ground state of a slab in VASP, in PBEsol and then RPBE and then r²SCAN (68 atoms): 1,439 s on 16 vCPUs (AMD EPYC).", "a core hole of a slab in VASP, in PBEsol and then RPBE and then r²SCAN, 4 runs (68 atoms): 1,463 to 3,572 s each on 16 vCPUs (AMD EPYC, Intel Xeon)."]}